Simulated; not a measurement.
{"formula": "Nd3RuO7", "space_group": "Amm2", "property": "refractive index and optical absorption", "method": {"name": "r²SCAN by independent particles, moved to HSE06's gap, without excitons, local fields, phonons or spin–orbit coupling", "program": "our DFT code", "known_error": "We have no test on magnets or with 4f electrons held in the core, and in our tests on 54 other crystals with direct gaps over 1.2 eV, it missed the refractive index measured below the gap by 3% on average."}, "notes": ["The onsets share the error of HSE06's gap. In our one test on a magnet of a 4d or 5d metal HSE06's gap was about 2 eV wider than the measured one, and in 44 magnetic insulators of 3d metals it missed by 0.7 eV on average.", "The remaining notes are on the crystal's structure and ground state.", "Nd is calculated as trivalent, with its 4f electrons held in the core, so their moment and levels are left out. Its PAW file is pslibrary's, regenerated with an added f projector that was set by agreement with VASP.", "r²SCAN can choose the wrong magnetic order, or give one to a crystal that really has none."], "caution": "Some of these results are doubtful; see the notes after them.", "structure": {"cell": {"a": 7.514, "b": 10.921, "c": 7.505}, "sites": [["Nd", "4c", 0.2475, 0, 0], ["Nd", "4d", 0, 0.2184, 0.3386], ["Nd", "4e", 0.5, 0.2252, 0.7235], ["Ru", "4c", 0.2515, 0, 0.5347], ["O", "2a", 0, 0, 0.4583], ["O", "2b", 0.5, 0, 0.6216], ["O", "4d", 0, 0.1331, 0.0582], ["O", "4e", 0.5, 0.1308, 0.0027], ["O", "8f", 0.2111, 0.1248, 0.7229], ["O", "8f", 0.2934, 0.127, 0.3628]], "relaxed_in": "r²SCAN", "starting_structure": "a calculated one from the Materials Project"}, "values": {"refractive_index_at_long_wavelengths": 2.28, "electronic_permittivity": 5.18, "refractive_index_at_589_nm": 2.42, "refractive_index_at_589_nm_by_polarisation": {"along a": 2.42, "along b": 2.44, "along c": 2.4}, "birefringence_at_long_wavelengths": 0.037, "birefringence_at_589_nm": 0.041, "abbe_number": null, "onset_of_direct_absorption_at_1_per_μm_eV": 2.67, "onset_above_band_gap_eV": 0.14, "onset_of_direct_absorption_at_10_per_μm_eV": 3.06, "direct_absorption_at_589_nm_per_μm": 0, "efficiency_of_an_ideal_solar_cell_0.5_μm_thick_by_direct_absorption_percent": 9.1}, "ground_state": {"method": "r²SCAN", "program": "our DFT code", "energy_above_hull_meV_per_atom": 0, "magnetic_order_without_4f_moments": "antiferromagnetic"}, "notes_on_the_results": {"notes": ["Every transition is moved up by 1.28 eV, which makes the least direct gap 2.54 eV, as in HSE06. That is also its band gap, to within 0.02 eV.", "The transition across r²SCAN's least direct gap is forbidden or nearly so: its Kane energy 2|p|²/m is under 0.01 eV. The first transition at that point whose mean Kane energy is 1 eV or more lies 1.64 eV higher.", "The polarisations' onsets lie close together: their spread, from where one reaches 1 per μm to where all do, is 0.03 eV.", "Up to 10 eV, the mean ε₂, smoothed by 0.1 eV, has peaks of 2.1 at 3.2 eV, 4.4 at 3.9 eV, 5.7 at 8.2 eV and 5.7 at 9.0 eV.", "The mean index rises by 0.1825 from 656 to 486 nm, for an Abbe number of 7.8, which doesn't count, since the crystal absorbs at or near those wavelengths.", "Sunlight (AM1.5G) offers 5.8 mA/cm² above the band gap of 2.53 eV, of which a film 500 nm thick on a mirror, with no reflection at its front, absorbs 4.4. With only the radiative loss of a perfect absorber with that gap, a film's efficiency would be 9.1%. That is as uncertain as the absorption near the edge.", "The shift exceeds the gap that it corrects, so the strength of the absorption near the edge is uncertain. Where that absorption is strong, the index is uncertain too, even at long wavelengths. In a magnet one shift for all transitions is crude, and those within an ion's own shell, which colour many such crystals, are missing. The 4f electrons of Nd are held in the core, so every transition from or to them is missing, and the real crystal can absorb light below these onsets.", "The remaining notes are on the crystal's structure and ground state.", "The crystal's relaxation began in space group P2_1/m with 44 atoms in the primitive cell, and didn't keep that symmetry, though it ended within 0.03 Å of some that it had lacked.", "Without a U, the gap in r²SCAN of a compound with moments on an open d shell can be several times too narrow.", "The ground state leaves out spin–orbit coupling, which is strong on Ru, and can change or remove the moments, and with them the order and any gap."]}, "run_times": {"this_property": ["Our DFT code, HSE06 single point with band energies (88 atoms, 4 k-points, bands at 1 k-point, spin-polarised): 39 min on 32 vCPUs (Intel Xeon).", "Our DFT code, r²SCAN single point with independent-particle optics (88 atoms, 32 k-points, 421 empty bands, k·p interpolation between the k-points, spin-polarised): 4.3 h on 32 vCPUs (Intel Xeon).", "Our DFT code, r²SCAN single point with independent-particle optics (88 atoms, 32 k-points, 1 k-point for the optics, 271 empty bands, spin-polarised): 19 min on 16 vCPUs (Intel Xeon).", "Together these used 164 vCPU-hours."]}}